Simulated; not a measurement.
{"step": "Ti(N(CH3)2)2Cl2* → Ti(N(CH3)2)Cl2* + N(CH3)2*", "covered_by": "N(CH3)2*, 4 in the cell, or 2.9 a nm²", "face": "Al₃Ti(110)", "about": "Part of a network of reactions for the thermal atomic layer deposition of Al3Ti on itself. The slab was cut from the crystal at rev-vdW-DF2's lattice (a = 3.833, c = 8.610 Å), and is 8.1 Å thick, with its lowest 57% of atoms held and Al outermost. In rev-vdW-DF2 it had the lowest surface energy of 23 endings of 9 low-index faces that aren't polar, each in its smallest cell, at chemical potentials midway between those of the film's equilibria with its two neighbouring solids. In rev-vdW-DF2's tests of this slab with Cl, CO and an adatom, a finer k-mesh than the energies' moved an energy of adsorption by up to 0.03 eV (1.9%), a wider cell (where the site was the same) by 0.007 eV (0.5%), and more held layers by 0.07 eV (4.5%), where the percentages are of those energies' mean size.", "method": "Plane-wave PAW DFT in our DFT code. rev-vdW-DF2 made the structures and vibrations, from starts that learned potentials proposed, and r²SCAN+rVV10, optB88-vdW and RPBE are single points on those structures. optB88-vdW is close kin to rev-vdW-DF2, so their agreement shows little. RPBE has no dispersion, so it binds large fragments too weakly, to the slab and to each other. A star marks what is adsorbed. Energies are electronic, with no zero-point energy unless they say so. PET-MAD ran with D3 dispersion. The slab is Al66Ti18, with its lowest 48 atoms held, in a cell of 1.40 nm² by 27.5 Å, with a dipole correction. Its k-mesh is 2×2 shifted for structures and 3×3 shifted for energies, which are extrapolated from a Gaussian smearing of 0.2 eV. Each energy had a search for lower electronic states. rev-vdW-DF2's also tested for a magnet, and the other methods have spin only where it found one. In a bond or a structure the slab's atoms are marked (s) and the layer's (l), and z is from the slab's highest atom under the layer alone. Atoms count as bonded within 1.22 times the sum of their covalent radii plus 0.1 Å, and hollows of different stacking aren't told apart. Wavenumbers are with the slab held still, so by the reduced mass the stretch of a bond to one of its atoms is too low, by up to about half where that atom is much the lighter. The layer is held still too, so the stretch of a heavy atom's bond to one of its light atoms can be several times too low. The layer's copies are spectators, and whatever the equation names is added to them. Every structure has that same count, which stay whole on the slab but are arranged anew, and its energy is taken against the layer alone, as its own search arranged it, which needn't be the lowest way. What is added can squeeze the spectators into the rest of a small cell, which can cost more than on a wide face at this coverage. Only a metal atom that is added, bare or in a complex, may bond to spectators, and not if one of its ligands is their like. Any other bond to one counts as another species, and so as another step. Whether such a layer would form, or last at a process's temperature, isn't tested here. Each reactant and product is at its lowest found, in a cell of its own with the whole layer. But Ti(N(CH3)2)2Cl2* was sought by landing the free molecule, so a lower form may lie behind a barrier. A path may pass through such a form, and the values still count from the given one.", "the_layer_alone_in_rev-vdW-DF2": {"copies_by_their_bonds": {"N to 2 Al": 4}}, "search": "The learned potential PET-MAD began 18 scans and 40 guesses with the bonds half made, tried tops in 64 further arrangements of the spectators, and refined the lowest. DFT tried 3 of its lowest paths, and a lower one may exist. Moves between sites, of the spectators too, are taken to be faster than the step.", "known_errors": ["Against 15 barriers of small molecules on Ru, Rh, Ir and NiAl, derived from measurements (three are those of functionals that match molecular beams, one of them RPBE), the mean absolute error was 0.41 eV (46% of the mean size) in rev-vdW-DF2, 0.50 (55%) in r²SCAN+rVV10, 0.35 (39%) in optB88-vdW and 0.16 (18%) in RPBE. On average rev-vdW-DF2 put the 7 from the gas 0.56 eV (77%) too low, the 5 splittings on the surface 0.29 eV (31%) too low and the 3 recombinations 0.28 eV (22%) too high. In rev-vdW-DF2, 29 differences between them of over 0.2 eV (0.87 on average) were 58% off, and 86% had the right sign. So rev-vdW-DF2 missed our pass mark (0.2 eV and 25%, with differences under 50% off and 85% right in sign). RPBE met it. Trends between faces are barely tested. No measured case had a halogen, a precursor or a large ligand, or was on Mo or a silicide.", "In all 26 whole reactions that were checked against tabulated enthalpies (of metal halides, carbonyls and RuO₄), all four methods put the way from the gaseous precursor to the film too far uphill, by a mean 1.6 to 1.9 eV a molecule (47% to 57% of the mean size). Their spread doesn't show this error, and how it's shared among the steps is unknown.", "That check is of clean faces. Among spectators only two values were checked, water's binding among O on Ru and CO's barrier to burning among O on Rh (with 0.44 of a layer, against the measured 0.5), and the mean absolute error was 0.18 eV (20% of the mean size) in rev-vdW-DF2, 0.33 (37%) in r²SCAN+rVV10, 0.18 (21%) in optB88-vdW and 0.27 (30%) in RPBE. These are too few for a pass.", "A lower arrangement may exist. A fragment that is no step's reactant has seldom had such a start.", "Of 161 random states and tops on covered faces, a search twice as long from another seed found one lower by over 0.1 eV for 29 (18%), by 1.12 eV at most, and only a higher one for 25. It found one for 1 of the 2 that had none.", "In 14 random cases with no spin in the narrower cells, VASP's r²SCAN+rVV10 gave the saddles' heights over their two ends within 0.008 eV of this program's on average (1.0% of their mean size), and 0.04 eV at worst."], "outcome": "The top is a saddle that was converged on DFT's forces, with a negative curvature along its mode. DFT relaxations from its two sides gave the structures before and after it. Those could stop at 0.05 eV/Å, so either may be a shelf and no true minimum.", "top_above_the_reactants_eV": {"covered": {"rev-vdW-DF2": 1.1, "r²SCAN+rVV10": 1.03, "optB88-vdW": 1.04, "RPBE": 1.15, "range": "0.12 eV, 11% of their mean size (0.07 eV without RPBE)"}, "clean": {"rev-vdW-DF2": 0.66, "r²SCAN+rVV10": 0.7, "optB88-vdW": 0.66, "RPBE": 0.53}}, "top_above_the_free_molecule_eV": {"covered": {"rev-vdW-DF2": 0.45, "r²SCAN+rVV10": 0.22, "optB88-vdW": 0.21, "RPBE": 3.37, "range": "3.16 eV, 297% of their mean size (0.24 eV without RPBE)", "signs": "agree"}, "clean": {"rev-vdW-DF2": -1.52, "r²SCAN+rVV10": -1.6, "optB88-vdW": -1.58, "RPBE": 0.36}}, "rise_of_the_top_from_the_clean_face_eV": {"rev-vdW-DF2": 1.97, "r²SCAN+rVV10": 1.83, "optB88-vdW": 1.78, "RPBE": 3.01, "range": "1.23 eV, 57% of their mean size (0.19 eV without RPBE)", "signs": "agree"}, "entrance": "PET-MAD pressed the molecule through the layer onto the slab and lifted it off in several ways, and DFT relaxed only the highest point of the lowest one or two, with the height of its centre held and springs that keep its bonds from stretching far, which can raise it. A point whose layer then moved by over 0.8 Å is passed over, so the easiest way in may be lower. It lay 5.0 Å from the slab, and at -0.20 eV against the free molecule in rev-vdW-DF2. So no clear barrier over the gas was seen, but the potential may hide one further in.", "rates": {"about": "By transition-state theory, at kT/h over the highest in free energy of the top and the two sides, with no tunnelling, diffusion or count of equivalent paths. Where two fragments meet, a constant is per site, and is to be multiplied by both coverages. The adsorbate's atoms vibrate harmonically on a rigid slab, with imaginary modes and those under 50 cm⁻¹ raised to that, which understates the entropy of what is loosely bound. They leave out the layer's own vibrations and the entropy of its arrangements. The products apart have no energy here, so no rise to them is counted.", "°C": [200, 300, 400], "forward": {"rev-vdW-DF2_zero_point_change_to_the_top_eV": 0.02, "rev-vdW-DF2_prefactor_over_the_top_at_300_°C_per_s": "6.6e+11", "log10_rate_constant_per_s": {"rev-vdW-DF2": [-0.1, 2.0, 3.4], "r²SCAN+rVV10": [0.7, 2.7, 4.0], "optB88-vdW": [0.6, 2.5, 3.9], "RPBE": [-0.6, 1.6, 3.1], "range": [1.3, 1.1, 0.9], "range_without_RPBE": [0.8, 0.7, 0.6]}}, "from_the_gas": {"about": "Of an ideal gas that is trapped at every collision, and then either leaves or takes this step, on 15 sites a nm². It assumes a free way to where the path begins, which may be a ready hole in the layer, so the real chance may be orders of magnitude lower.", "collisions_per_site_and_s_at_10_Pa": [5600.0, 5100.0, 4700.0], "log10_chance_per_collision_if_the_way_in_is_free": {"rev-vdW-DF2": [-15.4, -14.4, -13.7], "r²SCAN+rVV10": [-13.0, -12.4, -12.0], "optB88-vdW": [-12.8, -12.3, -11.8], "RPBE": [-46.5, -40.1, -35.5], "range": [33.7, 27.8, 23.7], "range_without_RPBE": [2.6, 2.1, 1.9]}}}, "in_rev-vdW-DF2": {"apart": {"Ti(N(CH3)2)2Cl2*": "Ti to 4 Al and 1 Ti; N to 1 Al; Cl to 1 Al (×2)"}, "along_the_path": {"before": {"eV_against_the_top_on_the_structures_mesh": -0.99, "parting_Ti1–N15_Å": 1.92, "bonded": "Ti to 4 Al and 1 Ti; N to 1 Al; Cl to 1 Al (×2)"}, "top": {"eV_against_the_top_on_the_structures_mesh": 0.0, "parting_Ti1–N15_Å": 2.93, "bonded": "Ti to 4 Al and 1 Ti; N to 1 Al (×2); Cl to 1 Al (×2)"}, "after": {"eV_against_the_top_on_the_structures_mesh": -0.04, "parting_Ti1–N15_Å": 3.42, "bonded": "Ti to 4 Al and 1 Ti; N to 1 Al (×2); Cl to 1 Al (×2)"}}, "at_the_top": {"bonds_to_the_slab_Å": {"Ti1–Ti(s)": [2.73], "Ti1–Al(s)": [2.86, 2.89, 2.9, 2.97], "N6–Al(s)": [2.02], "N15–Al(s)": [1.97], "Cl20–Al(s)": [2.43], "Cl21–Al(s)": [2.4]}, "own_bonds_Å": {"Ti1–N6": 2.2, "C2–N6": 1.47, "N6–C7": 1.47, "C11–N15": 1.46, "N15–C16": 1.46, "Ti1–Cl20": 2.5, "Ti1–Cl21": 2.47}, "bader_charge_e": "not given, as its basins were doubtful", "work_function_eV": {"the_layer_alone": 3.23, "with_it": 3.4}, "moment_of_the_cell_μB": 0.61, "wavenumbers_cm-1": "50i 77 97 109 131 144 154 164 172 181 196 224 229 235 240 259 269 275 300 321 351 365 392 472 490 510 531 908 916 1026 1028 1063 1073 1075 1101 1107 1128 1185 1208 1374 1381 1395 1409 1410 1411 1427 1432 1444 1459 1470 1489 2822 2830 2832 2875 2890 2895 2910 2911 2927 2990 3032 3078", "to_the_nearest_spectators_Å": ["H5–H(l) 1.97", "H3–H(l) 2.15", "Cl21–H(l) 2.75"], "structure_Å": "Ti1 0.00 0.00 1.44; C2 1.20 2.48 3.08; H3 1.98 3.26 3.10; H4 1.20 2.00 4.08; H5 0.23 2.95 2.92; N6 1.50 1.50 2.03; C7 2.83 0.98 2.36; H8 2.82 0.50 3.36; H9 3.16 0.24 1.62; H10 3.58 1.80 2.39; C11 -1.48 1.35 3.46; H12 -1.34 2.11 4.26; H13 -0.49 0.87 3.35; H14 -2.15 0.57 3.88; N15 -2.04 1.94 2.25; C16 -3.39 2.33 2.68; H17 -4.00 1.46 2.99; H18 -3.94 2.88 1.90; H19 -3.33 3.01 3.56; Cl20 1.49 -1.78 2.37; Cl21 -1.73 -1.57 2.26; Ti(s) -0.06 0.07 -1.29; Al(s) 1.31 2.17 0.13; Al(s) -1.46 -2.10 -0.07; Al(s) -1.55 2.21 0.37; Al(s) 1.35 -2.09 -0.03; H(l) -0.06 4.47 1.71; H(l) 3.44 4.29 1.90; H(l) -4.29 -0.66 2.65"}}, "notes": ["In RPBE the reactant lies above the free molecule at this structure, so barriers and rates from that state mean little there."], "doubts": ["Some of these results are doubtful; see the notes after them."], "notes_on_the_results": {"doubts": ["The top has a moment in r²SCAN+rVV10 that differs from rev-vdW-DF2's by over 2 μB, so that energy may include the slab's own magnetism."]}, "run_times": ["a search for a fragment's layers with the learned potential PET-MAD (174 atoms): 5,195 s on 16 vCPUs (AMD EPYC).", "anneals by molecular dynamics, and relaxations with a learned potential, and not DFT (120 atoms): 124 s on one shared H100.", "relaxations with a learned potential, and not DFT (120 atoms): 2 s on one shared H100.", "rev-vdW-DF2 relaxation of a slab in our DFT code, 5 runs (120 atoms): 70 to 174 s each on 16 vCPUs (AMD EPYC, Intel Xeon).", "rev-vdW-DF2 single point on a slab in our DFT code, with a search for lower electronic states, 3 runs (120 atoms): 46 to 391 s each on 16 vCPUs (AMD EPYC).", "a search for a fragment's poses with the learned potential PET-MAD (105 atoms): 1,803 s on 16 vCPUs (Intel Xeon).", "a search for a step's saddles with the learned potential PET-MAD, 2 runs (105 to 141 atoms): 1,832 to 4,469 s each on 16 vCPUs (Intel Xeon).", "a search for a fragment's poses among spectators with the learned potential PET-MAD (141 atoms): 1,633 s on 16 vCPUs (AMD EPYC).", "rev-vdW-DF2 search for a saddle and its ends in our DFT code, with the learned potential PET-MAD choosing the steps (141 atoms): 3,462 s on 16 vCPUs (AMD EPYC).", "r²SCAN+rVV10 single point on a slab in our DFT code, with a search for lower electronic states (120 atoms): 147 s on 16 vCPUs (AMD EPYC).", "optB88-vdW single point on a slab in our DFT code, with a search for lower electronic states (120 atoms): 51 s on 16 vCPUs (AMD EPYC).", "RPBE single point on a slab in our DFT code, with a search for lower electronic states (120 atoms): 45 s on 16 vCPUs (Intel Xeon).", "rev-vdW-DF2 single point on a slab in our DFT code, with a search for lower electronic states (141 atoms): 256 s on 32 vCPUs (Intel Xeon).", "r²SCAN+rVV10 single point on a slab in our DFT code, with a search for lower electronic states (141 atoms): 1,766 s on 32 vCPUs (Intel Xeon).", "optB88-vdW single point on a slab in our DFT code, with a search for lower electronic states (141 atoms): 105 s on 32 vCPUs (AMD EPYC).", "RPBE single point on a slab in our DFT code, with a search for lower electronic states (141 atoms): 312 s on 32 vCPUs (Intel Xeon).", "rev-vdW-DF2 force constants of an adsorbate by finite differences in our DFT code, 4 runs (141 atoms): 666 to 2,212 s each on 16 vCPUs (AMD EPYC, Intel Xeon)."]}